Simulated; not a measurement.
{"series": "H that leaves one passivated site, to end in a back bond (at H116, a dangling bond on Si, backed by two Ge and one Si) in a stack of HfO₂/SiO₂ on Si₀.₇₅Ge₀.₂₅(001), by the charge", "what_changes": "the charge", "about": "These values are gathered from the members' own records, and the series may have further members that aren't given here. A pair of members is compared in the methods that have both. The methods disagree on it if two put it in opposite orders, each by more than any stated margin, and it's otherwise too close to tell if one is within that margin. Signs are counted likewise. A percentage is null where the mean size is within the margin. Agreement between methods doesn't show that they're right.", "quantities": [{"quantity": "the barrier from the start, in eV", "methods_and_checks": [{"for": ["no added charge"], "about": "Plane-wave PAW DFT, with waves that fade out about a cutoff of 510 eV and end at 561, the one k-point (¼, ¼, ¼) and 0.01 eV of Gaussian smearing. A learned potential proposed each route, and r²SCAN and HSE06 each relaxed its ends and its elastic band, unless a member's note says otherwise. The other hybrids are single points on HSE06's path, and the other functionals on r²SCAN's. Each member has its own lowest route, so the partner atoms can differ, as well as what the series changes. A route has a start and an end. Each is this route's own local minimum, with the reactants or the products side by side, and their lowest form can lie well under it. Against 10 measured activation energies of H₂'s reaction with dangling bonds and of the H's loss, with zero-point terms, HSE06 was 0.35 eV off on average (16% of their size). That missed our marks, but beat predicting no change between like cases. The others' mean misses were: HISS 0.36 eV (17%), r²SCAN 0.39 eV (18%). At the Si and Ge of a channel, its barriers counted from H₂ in the gas were on average 0.33 eV too low (21%), and its energies to free an H atom 0.48 eV too high (18%). Some of the measured barriers count from H₂ dissolved in the oxide, which could move that first error by 0.1 eV (6%) either way. Those are all in Si, SiGe, SiC or SiO₂, and no other material's, passivant's or step's energy was checked."}, {"for": ["+1"], "about": "Plane-wave PAW DFT, with waves that fade out about a cutoff of 510 eV and end at 561, the one k-point (¼, ¼, ¼) and 0.01 eV of Gaussian smearing. A learned potential proposed each route, and r²SCAN and HSE06 each relaxed its ends and its elastic band, unless a member's note says otherwise. The other hybrids are single points on HSE06's path, and the other functionals on r²SCAN's. Each member has its own lowest route, so the partner atoms can differ, as well as what the series changes. A route has a start and an end. Each is this route's own local minimum, with the reactants or the products side by side, and their lowest form can lie well under it. Against 10 measured activation energies of H₂'s reaction with dangling bonds and of the H's loss, with zero-point terms, HSE06 was 0.35 eV off on average (16% of their size). That missed our marks, but beat predicting no change between like cases. The others' mean misses were: HISS 0.36 eV (17%), r²SCAN 0.39 eV (18%). At the Si and Ge of a channel, its barriers counted from H₂ in the gas were on average 0.33 eV too low (21%), and its energies to free an H atom 0.48 eV too high (18%). Some of the measured barriers count from H₂ dissolved in the oxide, which could move that first error by 0.1 eV (6%) either way. Those are all in Si, SiGe, SiC or SiO₂, and no other material's, passivant's or step's energy was checked. For HfO₂/SiO₂ on Si₀.₇₅Ge₀.₂₅(001), the HSE06 barrier for holes from amorphous HfO₂ into amorphous SiO₂, as a mean over its interfaces, is 0.54 eV (53%) under the median of 2 laboratories' measurements. "}], "members": [{"member": "no added charge", "note": "It breaks Si5–Si6. It forms Si5–H290.", "HSE06": 1.56, "HISS": 1.73, "r²SCAN": 1.48, "RPBE": 1.38}, {"member": "+1", "note": "It breaks Si5–Si6. It forms Si5–H290. The hybrids' values are single points on r²SCAN's path. In HSE06, HISS and r²SCAN throughout the step a carrier stays in the stack's own bands, or on atoms further from the site, so the reacting atoms have another charge than the cell's, and the energies have no correction.", "HSE06": 1.56, "HISS": 1.73, "r²SCAN": 1.48}], "agreement": {"margin": 0.05, "all methods": {"on_each_member's_sign": {"agree": 2, "disagree": 0}, "on_each_pair's_order": {"agree": 0, "disagree": 0, "too_close_to_tell": 1}}, "HISS against HSE06": {"on_each_member's_sign": {"agree": 2, "disagree": 0}, "on_each_pair's_order": {"agree": 0, "disagree": 0, "too_close_to_tell": 1}, "mean_difference": 0.17, "mean_absolute_difference_as_percent_of_the_mean_size": 10.9, "mean_absolute_difference_in_changes_between_members_as_percent_of_their_mean_size": null}, "r²SCAN against HSE06": {"on_each_member's_sign": {"agree": 2, "disagree": 0}, "on_each_pair's_order": {"agree": 0, "disagree": 0, "too_close_to_tell": 1}, "mean_difference": -0.08, "mean_absolute_difference_as_percent_of_the_mean_size": 5.1, "mean_absolute_difference_in_changes_between_members_as_percent_of_their_mean_size": null}}}, {"quantity": "the reverse barrier, in eV", "methods_and_checks": [{"for": ["no added charge"], "about": "Plane-wave PAW DFT, with waves that fade out about a cutoff of 510 eV and end at 561, the one k-point (¼, ¼, ¼) and 0.01 eV of Gaussian smearing. A learned potential proposed each route, and r²SCAN and HSE06 each relaxed its ends and its elastic band, unless a member's note says otherwise. The other hybrids are single points on HSE06's path, and the other functionals on r²SCAN's. Each member has its own lowest route, so the partner atoms can differ, as well as what the series changes. A route has a start and an end. Each is this route's own local minimum, with the reactants or the products side by side, and their lowest form can lie well under it. Against 10 measured activation energies of H₂'s reaction with dangling bonds and of the H's loss, with zero-point terms, HSE06 was 0.35 eV off on average (16% of their size). That missed our marks, but beat predicting no change between like cases. The others' mean misses were: HISS 0.36 eV (17%), r²SCAN 0.39 eV (18%). At the Si and Ge of a channel, its barriers counted from H₂ in the gas were on average 0.33 eV too low (21%), and its energies to free an H atom 0.48 eV too high (18%). Some of the measured barriers count from H₂ dissolved in the oxide, which could move that first error by 0.1 eV (6%) either way. Those are all in Si, SiGe, SiC or SiO₂, and no other material's, passivant's or step's energy was checked."}, {"for": ["+1"], "about": "Plane-wave PAW DFT, with waves that fade out about a cutoff of 510 eV and end at 561, the one k-point (¼, ¼, ¼) and 0.01 eV of Gaussian smearing. A learned potential proposed each route, and r²SCAN and HSE06 each relaxed its ends and its elastic band, unless a member's note says otherwise. The other hybrids are single points on HSE06's path, and the other functionals on r²SCAN's. Each member has its own lowest route, so the partner atoms can differ, as well as what the series changes. A route has a start and an end. Each is this route's own local minimum, with the reactants or the products side by side, and their lowest form can lie well under it. Against 10 measured activation energies of H₂'s reaction with dangling bonds and of the H's loss, with zero-point terms, HSE06 was 0.35 eV off on average (16% of their size). That missed our marks, but beat predicting no change between like cases. The others' mean misses were: HISS 0.36 eV (17%), r²SCAN 0.39 eV (18%). At the Si and Ge of a channel, its barriers counted from H₂ in the gas were on average 0.33 eV too low (21%), and its energies to free an H atom 0.48 eV too high (18%). Some of the measured barriers count from H₂ dissolved in the oxide, which could move that first error by 0.1 eV (6%) either way. Those are all in Si, SiGe, SiC or SiO₂, and no other material's, passivant's or step's energy was checked. For HfO₂/SiO₂ on Si₀.₇₅Ge₀.₂₅(001), the HSE06 barrier for holes from amorphous HfO₂ into amorphous SiO₂, as a mean over its interfaces, is 0.54 eV (53%) under the median of 2 laboratories' measurements. "}], "members": [{"member": "no added charge", "note": "It breaks Si5–Si6. It forms Si5–H290.", "HSE06": 0.22, "HISS": 0.27, "r²SCAN": 0.21, "RPBE": 0.21}, {"member": "+1", "note": "It breaks Si5–Si6. It forms Si5–H290. The hybrids' values are single points on r²SCAN's path. In HSE06, HISS and r²SCAN throughout the step a carrier stays in the stack's own bands, or on atoms further from the site, so the reacting atoms have another charge than the cell's, and the energies have no correction.", "HSE06": 0.24, "HISS": 0.29, "r²SCAN": 0.23}], "agreement": {"margin": 0.05, "all methods": {"on_each_member's_sign": {"agree": 2, "disagree": 0}, "on_each_pair's_order": {"agree": 0, "disagree": 0, "too_close_to_tell": 1}}, "HISS against HSE06": {"on_each_member's_sign": {"agree": 2, "disagree": 0}, "on_each_pair's_order": {"agree": 0, "disagree": 0, "too_close_to_tell": 1}, "mean_difference": 0.05, "mean_absolute_difference_as_percent_of_the_mean_size": 21.7, "mean_absolute_difference_in_changes_between_members_as_percent_of_their_mean_size": null}, "r²SCAN against HSE06": {"on_each_member's_sign": {"agree": 2, "disagree": 0}, "on_each_pair's_order": {"agree": 0, "disagree": 0, "too_close_to_tell": 1}, "mean_difference": -0.01, "mean_absolute_difference_as_percent_of_the_mean_size": 4.3, "mean_absolute_difference_in_changes_between_members_as_percent_of_their_mean_size": null}}}, {"quantity": "the reaction energy, in eV", "methods_and_checks": [{"for": ["no added charge"], "about": "Plane-wave PAW DFT, with waves that fade out about a cutoff of 510 eV and end at 561, the one k-point (¼, ¼, ¼) and 0.01 eV of Gaussian smearing. A learned potential proposed each route, and r²SCAN and HSE06 each relaxed its ends and its elastic band, unless a member's note says otherwise. The other hybrids are single points on HSE06's path, and the other functionals on r²SCAN's. Each member has its own lowest route, so the partner atoms can differ, as well as what the series changes. A route has a start and an end. Each is this route's own local minimum, with the reactants or the products side by side, and their lowest form can lie well under it. Against 10 measured activation energies of H₂'s reaction with dangling bonds and of the H's loss, with zero-point terms, HSE06 was 0.35 eV off on average (16% of their size). That missed our marks, but beat predicting no change between like cases. The others' mean misses were: HISS 0.36 eV (17%), r²SCAN 0.39 eV (18%). At the Si and Ge of a channel, its barriers counted from H₂ in the gas were on average 0.33 eV too low (21%), and its energies to free an H atom 0.48 eV too high (18%). Some of the measured barriers count from H₂ dissolved in the oxide, which could move that first error by 0.1 eV (6%) either way. Those are all in Si, SiGe, SiC or SiO₂, and no other material's, passivant's or step's energy was checked."}, {"for": ["+1"], "about": "Plane-wave PAW DFT, with waves that fade out about a cutoff of 510 eV and end at 561, the one k-point (¼, ¼, ¼) and 0.01 eV of Gaussian smearing. A learned potential proposed each route, and r²SCAN and HSE06 each relaxed its ends and its elastic band, unless a member's note says otherwise. The other hybrids are single points on HSE06's path, and the other functionals on r²SCAN's. Each member has its own lowest route, so the partner atoms can differ, as well as what the series changes. A route has a start and an end. Each is this route's own local minimum, with the reactants or the products side by side, and their lowest form can lie well under it. Against 10 measured activation energies of H₂'s reaction with dangling bonds and of the H's loss, with zero-point terms, HSE06 was 0.35 eV off on average (16% of their size). That missed our marks, but beat predicting no change between like cases. The others' mean misses were: HISS 0.36 eV (17%), r²SCAN 0.39 eV (18%). At the Si and Ge of a channel, its barriers counted from H₂ in the gas were on average 0.33 eV too low (21%), and its energies to free an H atom 0.48 eV too high (18%). Some of the measured barriers count from H₂ dissolved in the oxide, which could move that first error by 0.1 eV (6%) either way. Those are all in Si, SiGe, SiC or SiO₂, and no other material's, passivant's or step's energy was checked. For HfO₂/SiO₂ on Si₀.₇₅Ge₀.₂₅(001), the HSE06 barrier for holes from amorphous HfO₂ into amorphous SiO₂, as a mean over its interfaces, is 0.54 eV (53%) under the median of 2 laboratories' measurements. "}], "members": [{"member": "no added charge", "note": "It breaks Si5–Si6. It forms Si5–H290.", "HSE06": 1.34, "HISS": 1.46, "r²SCAN": 1.27, "RPBE": 1.17}, {"member": "+1", "note": "It breaks Si5–Si6. It forms Si5–H290. The hybrids' values are single points on r²SCAN's path. In HSE06, HISS and r²SCAN throughout the step a carrier stays in the stack's own bands, or on atoms further from the site, so the reacting atoms have another charge than the cell's, and the energies have no correction.", "HSE06": 1.32, "HISS": 1.45, "r²SCAN": 1.25}], "agreement": {"margin": 0.05, "all methods": {"on_each_member's_sign": {"agree": 2, "disagree": 0}, "on_each_pair's_order": {"agree": 0, "disagree": 0, "too_close_to_tell": 1}}, "HISS against HSE06": {"on_each_member's_sign": {"agree": 2, "disagree": 0}, "on_each_pair's_order": {"agree": 0, "disagree": 0, "too_close_to_tell": 1}, "mean_difference": 0.125, "mean_absolute_difference_as_percent_of_the_mean_size": 9.4, "mean_absolute_difference_in_changes_between_members_as_percent_of_their_mean_size": null}, "r²SCAN against HSE06": {"on_each_member's_sign": {"agree": 2, "disagree": 0}, "on_each_pair's_order": {"agree": 0, "disagree": 0, "too_close_to_tell": 1}, "mean_difference": -0.07, "mean_absolute_difference_as_percent_of_the_mean_size": 5.3, "mean_absolute_difference_in_changes_between_members_as_percent_of_their_mean_size": null}}}]}